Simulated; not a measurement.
{"formula": "LiTlPbO4", "space_group": "Imma", "property": "refractive index and optical absorption", "method": {"name": "r²SCAN by independent particles, moved to HSE06's gap, without excitons, local fields, phonons or spin–orbit coupling", "program": "dft", "known_error": "In our tests on 54 crystals with direct gaps over 1.2 eV, it missed the refractive index measured below the gap by 3% on average, while Abbe numbers were about a quarter too high, and absorption near the edge was often only half the measured."}, "notes": ["If p, d or f levels of Tl and Pb form a band edge, spin–orbit coupling mixes them, which can brighten a weak or forbidden transition, though not one that parity forbids, and can shrink the spread between polarisations.", "The onsets share the error of HSE06's gap. In our tests on 150 semiconductors to which it gave 1 to 4 eV, HSE06 missed the measured gap by 0.3 eV on average, and was up to about 1 eV too narrow in ionic ones.", "The remaining notes are on the crystal's structure and ground state.", "The gap in r²SCAN is typically 20 to 30% too narrow, by our tests."], "caution": "Some of these results are doubtful; see the notes after them.", "structure": {"cell": {"a": 6.543, "b": 6.583, "c": 9.321}, "sites": [["Li", "4e", 0, 0.25, 0.6122], ["Tl", "4a", 0, 0, 0], ["Pb", "4c", 0.25, 0.25, 0.25], ["O", "8h", 0, 0.0235, 0.2471], ["O", "8i", 0.2378, 0.25, 0.0164]], "relaxed_in": "r²SCAN", "starting_structure": "a calculated one from the Alexandria database"}, "values": {"refractive_index_at_long_wavelengths": 2.11, "electronic_permittivity": 4.43, "refractive_index_at_589_nm": 2.21, "refractive_index_at_589_nm_by_polarisation": {"along a": 2.22, "along b": 2.2, "along c": 2.22}, "birefringence_at_long_wavelengths": 0.024, "birefringence_at_589_nm": 0.023, "abbe_number": null, "onset_of_direct_absorption_at_1_per_μm_eV": 3.0, "onset_above_band_gap_eV": 1.03, "onset_of_direct_absorption_at_10_per_μm_eV": 3.38, "direct_absorption_at_589_nm_per_μm": 0.028, "efficiency_of_an_ideal_solar_cell_0.5_μm_thick_by_direct_absorption_percent": 6.4}, "ground_state": {"method": "r²SCAN", "program": "dft", "energy_above_hull_meV_per_atom": 24, "magnetic_order": "none"}, "notes_on_the_results": {"notes": ["Every transition is moved up by 0.86 eV, which makes the least direct gap 1.96 eV, as in HSE06. That is also its band gap.", "The transition across r²SCAN's least direct gap, at Γ, is forbidden or nearly so: its Kane energy 2|p|²/m is under 0.01 eV. The first transition at that point whose mean Kane energy is 1 eV or more lies 1.13 eV higher.", "Direct absorption that is under 1 per μm, but can still matter in a thick piece, begins at the least direct gap of 1.96 eV.", "Some polarisation reaches 1 per μm at 2.93 eV, and at 3.04 eV all of them do, a spread of 0.10 eV. By axis, it is first reached at 2.93 eV along a, 3.04 eV along b and 2.99 eV along c.", "Up to 9 eV, the mean ε₂, smoothed by 0.1 eV, has peaks of 3.2 at 5.2 eV, 5.8 at 7.4 eV and 5.4 at 8.4 eV.", "Light of 589 nm lies above the direct gap, so the index there is the real part of a complex one, which we haven't tested and which can change fast with the wavelength. The mean index rises by 0.1018 from 656 to 486 nm, for an Abbe number of 11.9, which doesn't count, since the crystal absorbs at or near those wavelengths.", "Sunlight (AM1.5G) offers 15.4 mA/cm² above the band gap of 1.96 eV, of which a film 500 nm thick on a mirror, with no reflection at its front, absorbs 4.3. With only the radiative loss of a perfect absorber with that gap, a film's efficiency would be 6.4%."]}, "run_times": {"this_property": ["HSE06 single point (14 atoms, 4×4×4 k-mesh): 13 s on 16 vCPUs (AMD EPYC).", "r²SCAN single point with independent-particle optics (14 atoms, 72 k-points, 36-point k-mesh for the optics, 98 bands, k·p interpolation between the k-points): 42 s on 4 vCPUs (AMD EPYC).", "r²SCAN single point with independent-particle optics (14 atoms, 72 k-points, 1 k-point for the optics, 19 empty bands): 9 s on 4 vCPUs (AMD EPYC).", "Together these used 6.9 vCPU-minutes."]}}